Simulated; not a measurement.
{"formula": "Ba2GeF8", "space_group": "C2/m", "property": "spin–orbit splittings at the band edges", "method": {"name": "r²SCAN with spin–orbit coupling", "program": "dft", "known_error": "In our tests on 11 semiconductors with no atom heavier than tellurium, r²SCAN's split-off energies were typically 5% under the measured ones (in Carrier and Wei, arXiv:cond-mat/0403409), while its gaps are usually too narrow, and its spin splittings have had only one test against measurement (Sakano et al., arXiv:1205.3005)."}, "notes": ["The bands, and so the gap, were made self-consistent with spin–orbit coupling, with no atom moved.", "The crystal has an inversion, which with time reversal keeps every level twofold, so no band's spins are split.", "Coordinates of k are in the reciprocal axes of the conventional cell.", "The remaining notes are on the crystal's structure and ground state.", "The gap of a halide in r²SCAN is typically 25 to 35% too narrow, by our tests."], "values": {"r²SCAN_gap_without_the_coupling_eV": 7.1, "r²SCAN_gap_with_the_coupling_eV": 7.1, "valence_top_at": "near k = (0.03, 0.92, −0.22)", "conduction_bottom_at": "Γ", "valence_spin_splitting_meV": 0, "valence_spin_splitting_coefficient_α_eV_Å": 0, "conduction_spin_splitting_meV": 0, "conduction_spin_splitting_coefficient_α_eV_Å": 0}, "structure": {"cell": {"a": 6.27, "b": 15.02, "c": 4.662, "beta": 130.12}, "sites": [["Ba", "4g", 0, 0.339, 0], ["Ge", "2a", 0, 0, 0], ["F", "4h", 0, 0.2421, 0.5], ["F", "4i", 0.2245, 0, 0.8837], ["F", "8j", 0.2138, 0.0869, 0.3311]], "relaxed_in": "r²SCAN", "starting_structure": "a calculated one from the Alexandria database"}, "ground_state": {"method": "r²SCAN", "program": "dft", "energy_above_hull_meV_per_atom": 19, "magnetic_order": "none"}, "notes_on_the_results": {"notes": ["Without the coupling, neither edge is a threefold level that lies clear of the other bands, so no split-off energy is given."]}, "run_times": {"this_property": ["r²SCAN+SOC single point with band energies (11 atoms, 60 k-points, with a search for the band edges over many further k-points): 14 s on 16 vCPUs (AMD EPYC)."]}}